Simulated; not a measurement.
{"formula": "SnSeS", "space_group": "P3m1", "property": "point defect", "of": {"defect": "Tb on Sn's site"}, "method": {"name": "HSE06 supercell at one k-point, with the atoms held where r²SCAN+rVV10 left them after a search in PBEsol, and corrected for its size, with the 4f electrons of Tb held in the core, as many as Tb³⁺ has", "program": "VASP 6.6.1, with our DFT code for the band gap and the permittivities, and pydefect 0.10.1 for the correction", "known_error": "This sort of defect wasn't checked systematically, but donors' levels deeper than 0.1 eV were 0.3 eV from measured ones on average, and anion vacancies' 0.5 eV; any level at which the 4f shell of Tb gains or loses an electron is missing, and so is any charge that needs one; it binds localised holes less deeply than our study in r²SCAN, by up to 2 eV in the widest gaps."}, "notes": ["Charges from +1 to −1 were calculated, in a supercell of 54 atoms whose images lie 11.2 Å apart. There, at one mean-value k-point, away from Γ, VASP relaxed ten defect structures with PBEsol, and then, with r²SCAN+rVV10, the best at each charge that the defect held. A relaxation stops, often at its first step in the second functional, once it is predicted to gain under 4 meV more in the first or 8 meV in the second, and that gain is counted. One that runs out of steps may have up to 50 meV left. The size correction (after Kumagai and Oba) uses a static permittivity of 6.7 to 19.0 by axis.", "The 4f electrons of Tb are held in the core, so any band edge, level or trapping that they would bring is left out.", "This Tb has no valence electron left to give once the defect's charge is −1, so at +1 the further holes are on the host's atoms. Only the nearest neighbours are listed, so longer bonds may be left out.", "The remaining notes are on the crystal's structure and ground state.", "The gap in r²SCAN+rVV10 is typically 20 to 30% too narrow, by our tests.", "With spin–orbit coupling a gap in r²SCAN+rVV10 is usually too narrow, so it needn't be nearer the real one than the gap without."], "caution": "Some of these results are doubtful; see the notes after them.", "values": {"host_band_gap_eV": 1.62, "stable_charges": [1, 0, -1], "further_charges_may_be_stable": true, "transition_levels": [{"charges": "+1/0", "above_valence_band_eV": 0.12, "below_conduction_band_eV": 1.5}, {"charges": "0/-1", "above_valence_band_eV": 0.49, "below_conduction_band_eV": 1.13}]}, "structure": {"cell": {"a": 3.744, "c": 6.097}, "sites": [["Sn", "1a", 0, 0, 0], ["Se", "1b", "1/3", "2/3", 0.2611], ["S", "1c", "2/3", "1/3", 0.7624]], "relaxed_in": "r²SCAN+rVV10", "starting_structure": "a calculated one from the Materials Project"}, "ground_state": {"method": "r²SCAN+rVV10", "program": "our DFT code", "energy_above_hull_meV_per_atom": 14, "magnetic_order": "none"}, "notes_on_the_results": {"notes": ["VASP then ran HSE06 on four of the defect's structures and on the perfect cell, with the atoms held. Those are the states that were stable in r²SCAN or might become so, and the hybrid hasn't tested any other charge. The valence-band top is the perfect cell's highest level, moved by r²SCAN's step from its k-point to the true top, and the gap of 1.6 eV is HSE06's by our DFT code. These values leave out spin–orbit coupling, which narrows the ground state's gap by 0.12 eV.", "As the Fermi level rises through the gap, the defect's charge goes from +1 to 0, then −1. (+1/0) lies 0.12 eV above the valence-band top and 1.50 eV below the conduction-band bottom. (0/−1) lies 0.49 eV above the valence-band top and 1.13 eV below the conduction-band bottom.", "Counting from the valence-band top, the study from r²SCAN+rVV10's energies, in the same gap, has (0/−1) at 0.63 eV. That study's energy at a charge of 0 isn't plain r²SCAN's, whose self-interaction tends to spread a carrier. The trapped hole's energy is taken from its orbital, as calculated in the same structure without that carrier.", "At a charge of −1, it has 3 S at 2.69 Å and 3 Se at 2.89 to 2.93 Å, where Sn had 3 S at 2.60 Å and 3 Se at 2.68 Å, and lies 0.4 Å off the site. At a charge of 0, with one unpaired electron and 63% of the atoms' spin on three Se, it has 3 S at 2.64 to 2.67 Å and 3 Se at 2.89 to 3.04 Å, where Sn had 3 S at 2.60 Å and 3 Se at 2.68 Å, and lies 0.6 Å off the site. At a charge of +1, it has 3 Se at 2.73 to 2.85 Å and 3 S at 2.73 to 2.77 Å, where Sn had 3 S at 2.60 Å and 3 Se at 2.68 Å, and lies 0.3 Å off the site, and 2 S atoms have moved 0.9 Å off their sites, and two S have formed a bond of 2.07 Å.", "With self-interaction taken out, the study in r²SCAN traps a hole 0.63 eV from the valence-band top, at a charge of 0. Methods can differ by half an eV or more on such a carrier, even on one structure.", "These further numbers aren't settled. Another state at a charge of 0 isn't counted, since a carrier has a wide orbital, which in so small a cell gains too much by exchange with itself. If it is counted, then by HSE06's own states, at +1, 0 and −1, (+1/0) lies 0.12 eV above the valence-band top, and (0/−1) lies 0.50 eV above the valence-band top. The energy of so spread a hole depends on the cell. At its one k-point, the perfect crystal's highest filled level lies 0.06 eV below the valence-band top, and the hole gains up to 0.10 eV by exchange with itself.", "No starting structure put a second hole into the first one's distortion, so a state with two may lie lower than any here, which would deepen its level or add one.", "The remaining notes are on the crystal's structure and ground state.", "Another structure of this formula, one from OQMD in space group Pmn2_1, lies 9 meV per atom below the crystal."]}, "run_times": {"this_property": ["Our DFT code, r²SCAN single point, 2 runs (3 atoms): 6 s (144 k-points) and 11 s (600 k-points) on 4 vCPUs (AMD EPYC).", "Our DFT code, r²SCAN single point with band energies, 3 runs (3 atoms, 144 k-points): from 6 s (bands at 35 k-points) to 8 s (bands at 127 k-points) on 4 vCPUs (AMD EPYC), summing to 20 s.", "Our DFT code, HSE06 single point with band energies (3 atoms, 243 k-points, bands at 5 k-points): 41 s on 16 vCPUs (Intel Xeon).", "Our DFT code, r²SCAN single point with band energies (3 atoms, 288 k-points, bands at 4 k-points): 4 s on 4 vCPUs (Intel Xeon).", "Our DFT code, r²SCAN DFPT Γ-point phonons, permittivity and Born charges with their ground state (3 atoms, 243 k-points, further k-points of its own for the field's response): 44 s on 4 vCPUs (Intel Xeon).", "pydefect, finite-size charge corrections, 16 runs: 2 to 4 s each on 4 vCPUs, summing to 39 s.", "Its runs, timed or not, include those on the perfect crystal, and the semilocal search for the defect's structures."]}}